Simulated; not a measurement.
{"formula": "KPbVO5", "space_group": "C2/c", "property": "orbital make-up of the electronic states", "method": {"name": "r²SCAN, with Löwdin's projections of the states", "program": "our DFT code", "known_error": "In our tests on 61 crystals, our DFT code and VASP agreed within 0.05 eV on a centre and 1 point on a share nine times in ten, but another choice of orbitals often changes a share by 10 to 60% of itself, and typically moves a centre by 0.1 eV, or by 0.3 for an early metal's d and 0.7 for a metal's p."}, "notes": ["Our DFT code projects the states on free atoms' orbitals, made orthogonal by Löwdin's method, and our own script averages over energy, so counts and shares are approximate.", "A shell's centre is the mean energy of the middle 80% of its filled states, over all its element's atoms, and its marks are the means around their 10% and 90% points. Its count includes its share of the bonds, so a formally empty shell has one too.", "What a shell has below the lowest energy that is counted, as in the 2s bands of N, O and F, is left out, so its count can be short.", "Energies are from the valence-band top, and states are counted down to −12 eV, or −17 for K 3p and Pb 6s. A shell may have gaps between its marks, so its centre is a mean and needn't be a level. Weight in a distant band can pull a mark far out, and the centre too.", "The shares of the highest filled and the lowest empty state are means over any states that are degenerate with them. Those within 0.3 eV can differ, since a flatter band nearby can outweigh that state.", "The rest of the states lies in shells that aren't named, such as most elements' outer s, or in no orbital, as between the atoms. Most metals' empty p shells aren't projected on, so their neighbours' counts and shares take in part of that weight.", "These states are calculated without spin–orbit coupling, which would split Pb 6p.", "The remaining notes are on the crystal's structure and ground state.", "The gap in r²SCAN is typically 20 to 30% too narrow, by our tests."], "values": {"filled_shells": {"K 3p": {"electrons_per_atom": 6.0, "centre_eV": -10.46, "lower_mark_eV": -10.5, "upper_mark_eV": -10.4}, "Pb 6s": {"electrons_per_atom": 0.9, "centre_eV": -6.69, "lower_mark_eV": -7.7, "upper_mark_eV": -4.4}, "Pb 6p": {"electrons_per_atom": 0.8, "centre_eV": -3.26, "lower_mark_eV": -4.1, "upper_mark_eV": -1.4}, "V 3d": {"electrons_per_atom": 2.9, "centre_eV": -2.74, "lower_mark_eV": -3.8, "upper_mark_eV": -1.7}, "O 2p": {"electrons_per_atom": 4.9, "centre_eV": -1.65, "lower_mark_eV": -3.8, "upper_mark_eV": -0.3}}, "shares_within_0.3_eV_of_the_valence_band_top_percent": {"O 2p": 98, "the rest": 2}, "shares_within_0.3_eV_of_the_conduction_band_bottom_percent": {"O 2p": 32, "Pb 6s": 31, "V 3d": 26, "the rest": 9}, "shares_of_the_highest_filled_state_percent": {"O 2p": 97, "V 3d": 1, "the rest": 2}, "shares_of_the_lowest_empty_state_percent": {"Pb 6s": 32, "O 2p": 31, "V 3d": 29, "the rest": 8}}, "structure": {"cell": {"a": 7.248, "b": 9.79, "c": 7.503, "beta": 114.09}, "sites": [["K", "4e", 0, 0.3416, 0.25], ["Pb", "4a", 0, 0, 0], ["V", "4e", 0, 0.6877, 0.25], ["O", "4e", 0, 0.0824, 0.25], ["O", "8f", 0.098, 0.2089, 0.625], ["O", "8f", 0.1825, 0.4173, 0.9088]], "relaxed_in": "r²SCAN", "starting_structure": "a calculated one from the Alexandria database"}, "ground_state": {"method": "r²SCAN", "program": "our DFT code", "energy_above_hull_meV_per_atom": 22, "magnetic_order": "none"}, "notes_on_the_results": {"notes": ["The highest energy at which K 3p holds most of the states is −10.39 eV, and the next band begins 2.95 eV above that."]}, "run_times": {"this_property": ["Our DFT code, r²SCAN single point with density of states (16 atoms, 100 k-points, 800-point k-mesh for the density of states): 15 s on 16 vCPUs (AMD EPYC)."]}}